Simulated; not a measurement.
{"what": "The least recoil energy that knocks O off a surface, as in sputtering and in the ion step of plasma atomic layer etching", "surface": "bare anatase TiO₂(101)", "kick": "It's given to the O atom, 25° from the outward normal, towards one azimuth that was drawn at random from those with no atom straight ahead.", "series": "Other records change the material, its ending, the modifier, its coverage, the kicked atoms or the angle.", "method": "Born–Oppenheimer molecular dynamics in plane-wave PAW DFT, with r²SCAN in VASP, a cutoff of 400 eV and no dipole correction. It has Γ alone, Gaussian smearing of 0.08 eV, whose free energy it follows, and the PAW files O and Ti_pv.", "search": "The kicked atoms are given one common velocity, and the rest start still, at 0 K. Velocity Verlet moves them on VASP's forces, with no thermostat and a time step that keeps each move under about 0.1 Å. As bonds stretch, the electrons are solved again from spin-polarised starts, and a lower state is taken. A trial near the threshold then goes back to about where that state became the lower. The energy that it still gains is added to the outward motion of the kicked atoms and their ligands. A trial ends once the leading atom has turned back, or has come clear, with whatever it carries, by 2.5 Å more than the covalent radii's sum and at least 4 Å, or by 0.8 Å less once it's over the whole slab and pulled by under 0.2 eV/Å. One that does neither in 1.6 ps or 700 steps, or that nears the slab's next image, counts as not leaving. One that is clear counts as leaving if it has energy to spare. That is its kinetic energy along the normal, less the binding that remains and the numerical drift of the total energy, of which a hot molecule, or one with atoms that weren't kicked, is charged only its rise's share. The binding comes from the slab and the fragment calculated apart, each neutral and as it stands. Kicks are tried until one that takes it off and one that doesn't lie within 6%. That assumes that a stronger kick never does less, which can fail where the atom runs into others or can take them with it. Where that seemed likely, a weaker kick was tried too.", "limits": "This is one site and one direction, and counts only the first flight. What leaves is taken to be neutral, and the electrons stay in their lowest state that was found. Their total spin is free to change, which a real flight may be too quick for, and would then cost more. There are no vibrations, which would spread the threshold, and no spin–orbit coupling, which would lower it for a heavy open-shell atom. It isn't the ion energy at which sputtering begins, since an ion passes on only part of its energy, and that has to be turned outwards.", "check_against_measurements": "Three thresholds in r²SCAN were checked against electron-beam damage. A threshold's largest part is the energy to free an atom, which was checked by 24 elements' cohesive energies, without zero-point or spin–orbit terms. In r²SCAN those are a mean of 0.36 eV (6%) off, and the differences between elements 0.51 eV (25%), of which 94% have the right sign. The three thresholds meet the marks that were set beforehand, and those differences miss theirs, of 20%. Neither check has a surface of this sort, so it's unchecked.", "slab": "Ti₄₈O₉₆, over 116 Å². The slab was cut from the bulk crystal, with 4 corrugated layers, of which the lowest is held. Its back is bare and relaxed. Its lattice is r²SCAN+rVV10's, from our DFT code. Its free atoms were relaxed in r²SCAN in VASP, to a largest force of 0.03 eV/Å.", "threshold_in_r²SCAN": {"eV": 9.28, "between_eV": [9.034, 9.531], "found": "where the spare energy vanishes, by interpolation", "the_O_leaves_just_above_it_as": "O", "ratio_to_the_frozen_removal_energy": 1.09}, "the_kicked_atoms": {"about": "In r²SCAN, before the kick. Bonds are judged by distance, up to 1.25 times the covalent radii's sum, but none is counted between a compound's cations, and only one for an H on a non-metal. Bader's charges scatter by about 0.1 e between like atoms.", "kicked_mass_Da": 16.0, "depth_of_the_O_under_the_highest_atom_Å": 0.0, "bonds_to_the_rest_Å": {"O–Ti": [1.83, 1.85]}, "Bader_charges_e": {"the_kicked_O": -1.0, "mean_of_the_atoms_that_hold_it": {"Ti": 2.24}}, "the_slab's_gap_on_these_k_points_eV": 2.86}, "frozen_removal_energy": {"about": "The energy to take the kicked atoms far away with every atom frozen, theirs and the slab's, as single points on the r²SCAN structure. The slab and the free atoms are each neutral, and each the lowest that a few starting spins led to. The other methods start from r²SCAN's electronic states, and only rVV10 has long-range dispersion. Nothing relaxes, so it's more than a desorption energy.", "eV": {"r²SCAN": 8.51, "r²SCAN+rVV10": 8.6, "PBEsol": 8.99, "RPBE": 8.06, "HSE06": 8.02}, "the_methods": "agree that it costs energy", "spread_eV": 0.97, "spread_%_of_r²SCAN's": 11.4, "moments_in_r²SCAN_μB": {"free O": 2, "the slab that is left": 0.02}}, "trials_in_r²SCAN": [{"kick_eV": 9.034, "outcome": "O comes clear, but would fall back", "after_fs": 80, "steps_calculated": 45, "highest_rise_Å": 2.69, "kinetic_energy_along_the_normal_eV": 0.13, "binding_that_remains_eV": 0.3, "spare_eV": -0.22, "gained_by_changes_of_spin_state_eV": 0.07, "drift_of_the_total_energy_%_of_the_kick": 0.5}, {"kick_eV": 9.531, "outcome": "O leaves", "after_fs": 59, "steps_calculated": 39, "highest_rise_Å": 2.72, "kinetic_energy_along_the_normal_eV": 0.52, "binding_that_remains_eV": 0.26, "spare_eV": 0.22, "gained_by_changes_of_spin_state_eV": 0.04, "drift_of_the_total_energy_%_of_the_kick": 0.5}, {"kick_eV": 10.12, "outcome": "O leaves", "after_fs": 53, "steps_calculated": 40, "highest_rise_Å": 2.84, "kinetic_energy_along_the_normal_eV": 0.98, "binding_that_remains_eV": 0.25, "spare_eV": 0.67, "gained_by_changes_of_spin_state_eV": 0.05, "drift_of_the_total_energy_%_of_the_kick": 0.6}, {"kick_eV": 13.48, "outcome": "O leaves", "after_fs": 38, "steps_calculated": 39, "highest_rise_Å": 3.1, "kinetic_energy_along_the_normal_eV": 3.75, "binding_that_remains_eV": 0.24, "spare_eV": 3.43, "gained_by_changes_of_spin_state_eV": 0.47, "drift_of_the_total_energy_%_of_the_kick": 0.6}], "the_slowest_flight_that_left": {"about": "In r²SCAN, after the kick of 9.531 eV. The rise, the kinetic energy and the pull are along the normal, for the centre of mass of the kicked atoms with any ligands that hung on them, less any that have broken away. Their moment is that within the PAW spheres, which hold only part of it.", "columns": ["fs", "rise_Å", "kinetic_energy_eV", "the_cell's_potential_energy_eV", "pull_back_eV_per_Å", "moment_μB"], "rows": [[6.16, 0.56, 5.55, 2.61, 6.08, 0.0], [12.83, 1.03, 2.96, 5.47, 2.99, 0.81], [23.12, 1.56, 1.69, 6.92, 1.97, 1.01], [34.39, 2.01, 0.99, 7.78, 1.21, 1.17], [51.13, 2.51, 0.58, 8.16, 0.38, 1.29]], "hardest_pull_eV_per_Å": 6.15, "at_a_rise_of_Å": 0.64, "as_O_comes_clear": {"angle_from_the_normal_deg": 39, "kinetic_energy_of_its_sideways_motion_eV": 0.34, "kinetic_energy_of_the_slab_eV": 0.59, "largest_move_of_an_atom_of_the_slab_Å": 0.44}}, "least_energy_of_a_particle_that_could_give_the_kick": {"about": "By the kinematics of one elastic head-on collision, from the r²SCAN threshold. They hold only for one direct hit from behind the atom, as by an electron that has crossed a thin foil, and aren't thresholds for a plasma's ions.", "an_ion_eV": {"He": 14.5, "Ne": 9.41, "Ar": 11.4, "Kr": 17.2, "Xe": 24.0}, "an_electron_keV": 63.7}, "tests_of_the_method": {"The frozen removal energy in r²SCAN on a shifted 2×2 mesh": {"eV": 8.51, "difference_eV": 0.0, "difference_%": 0.0}}, "structure": {"about": "In Å, with atoms counted from 0.", "cell": [[11.325, 0.0, 0.0], [0.0, 10.247, 0.0], [0.0, 0.0, 26.8]], "symbols": ["O", "O", "O", "O", "O", "O", "Ti", "Ti", "Ti", "Ti", "Ti", "Ti", "O", "O", "O", "O", "O", "O", "O", "O", "O", "O", "O", "O", "Ti", "Ti", "Ti", "Ti", "Ti", "Ti", "O", "O", "O", "O", "O", "O", "O", "O", "O", "O", "O", "O", "Ti", "Ti", "Ti", "Ti", "Ti", "Ti", "O", "O", "O", "O", "O", "O", "O", "O", "O", "O", "O", "O", "Ti", "Ti", "Ti", "Ti", "Ti", "Ti", "O", "O", "O", "O", "O", "O", "O", "O", "O", "O", "O", "O", "Ti", "Ti", "Ti", "Ti", "Ti", "Ti", "O", "O", "O", "O", "O", "O", "O", "O", "O", "O", "O", "O", "Ti", "Ti", "Ti", "Ti", "Ti", "Ti", "O", "O", "O", "O", "O", "O", "O", "O", "O", "O", "O", "O", "Ti", "Ti", "Ti", "Ti", "Ti", "Ti", "O", "O", "O", "O", "O", "O", "O", "O", "O", "O", "O", "O", "Ti", "Ti", "Ti", "Ti", "Ti", "Ti", "O", "O", "O", "O", "O", "O"], "positions": [[11.323, 1.525, 2.0], [3.773, 1.525, 2.0], [1.886, 6.649, 2.0], [7.548, 1.525, 2.0], [5.661, 6.649, 2.0], [9.436, 6.649, 2.0], [11.324, 3.12, 2.878], [3.774, 3.12, 2.878], [1.886, 8.243, 2.878], [7.549, 3.12, 2.878], [5.661, 8.243, 2.878], [9.436, 8.243, 2.878], [1.886, 3.627, 2.66], [5.661, 3.627, 2.66], [3.773, 8.751, 2.66], [9.436, 3.627, 2.66], [7.548, 8.751, 2.66], [11.323, 8.751, 2.66], [11.324, 5.083, 3.402], [3.773, 5.083, 3.402], [1.886, 10.207, 3.402], [7.548, 5.083, 3.402], [5.661, 10.207, 3.402], [9.436, 10.207, 3.402], [11.323, 0.345, 3.408], [3.773, 0.345, 3.408], [1.885, 5.469, 3.408], [7.548, 0.345, 3.408], [5.66, 5.469, 3.408], [9.435, 5.469, 3.408], [11.324, 2.171, 4.378], [3.774, 2.171, 4.378], [1.886, 7.295, 4.378], [7.549, 2.171, 4.378], [5.661, 7.295, 4.378], [9.436, 7.295, 4.378], [1.881, 5.029, 5.464], [5.66, 5.03, 5.463], [3.78, 10.153, 5.464], [9.44, 5.029, 5.464], [7.544, 10.153, 5.465], [-0.002, 10.154, 5.463], [-0.001, 1.655, 6.327], [3.775, 1.651, 6.326], [1.885, 6.774, 6.326], [7.548, 1.65, 6.327], [5.661, 6.779, 6.327], [9.437, 6.775, 6.327], [1.887, 2.059, 6.387], [5.661, 2.061, 6.384], [3.772, 7.182, 6.388], [9.435, 2.058, 6.389], [7.55, 7.183, 6.387], [-0.002, 7.184, 6.385], [-0.001, 3.554, 6.966], [3.774, 3.556, 6.968], [1.886, 8.68, 6.966], [7.549, 3.556, 6.966], [5.661, 8.677, 6.968], [9.436, 8.679, 6.968], [1.887, 3.938, 7.027], [5.662, 3.941, 7.025], [3.773, 9.062, 7.027], [9.435, 3.938, 7.027], [7.55, 9.061, 7.028], [-0.001, 9.064, 7.025], [0.0, 0.598, 7.871], [3.778, 0.6, 7.872], [1.879, 5.723, 7.872], [7.543, 0.599, 7.872], [5.663, 5.722, 7.871], [9.441, 5.723, 7.872], [1.883, 3.515, 9.002], [5.662, 3.513, 9.003], [3.776, 8.639, 9.002], [9.438, 3.515, 9.002], [7.544, 8.639, 9.003], [-0.001, 8.637, 9.003], [-0.002, 0.176, 9.843], [3.774, 0.181, 9.844], [1.885, 5.304, 9.844], [7.547, 0.181, 9.845], [5.662, 5.3, 9.843], [9.437, 5.304, 9.844], [1.887, 0.566, 9.902], [5.66, 0.571, 9.899], [3.772, 5.69, 9.898], [9.435, 0.565, 9.9], [7.55, 5.689, 9.902], [-0.002, 5.695, 9.9], [-0.002, 2.053, 10.492], [3.772, 2.056, 10.502], [1.888, 7.178, 10.503], [7.55, 2.055, 10.502], [5.661, 7.177, 10.493], [9.435, 7.179, 10.501], [1.884, 2.464, 10.551], [5.661, 2.463, 10.554], [3.775, 7.586, 10.55], [9.437, 2.463, 10.55], [7.547, 7.587, 10.551], [-0.002, 7.586, 10.554], [1.876, 4.218, 11.405], [5.661, 4.219, 11.407], [3.783, 9.342, 11.405], [9.445, 4.217, 11.405], [7.539, 9.342, 11.406], [-0.002, 9.343, 11.407], [1.875, 1.974, 12.508], [5.662, 1.973, 12.509], [3.785, 7.096, 12.506], [9.445, 1.973, 12.507], [7.537, 7.097, 12.508], [-0.002, 7.097, 12.509], [1.886, 3.804, 13.46], [5.661, 3.802, 13.461], [3.773, 8.928, 13.456], [9.436, 3.804, 13.458], [7.547, 8.928, 13.459], [-0.002, 8.926, 13.461], [-0.002, 4.202, 13.457], [3.773, 4.196, 13.455], [1.886, 9.321, 13.453], [7.549, 4.197, 13.455], [5.661, 9.326, 13.456], [9.435, 9.32, 13.455], [-0.002, 0.513, 14.256], [3.771, 0.522, 14.245], [1.889, 5.645, 14.247], [7.551, 0.521, 14.247], [5.661, 5.637, 14.256], [9.434, 5.645, 14.246], [1.882, 1.028, 14.026], [5.661, 1.026, 14.026], [3.777, 6.153, 14.025], [9.439, 1.028, 14.025], [7.545, 6.152, 14.026], [-0.002, 6.15, 14.026], [1.875, 2.638, 14.893], [5.663, 2.637, 14.894], [3.784, 7.763, 14.89], [9.446, 2.638, 14.891], [7.536, 7.762, 14.893], [-0.001, 7.761, 14.894]], "held_atoms": [0, 1, 2, 3, 4, 5, 6, 7, 8, 9, 10, 11, 12, 13, 14, 15, 16, 17, 18, 19, 20, 21, 22, 23, 24, 25, 26, 27, 28, 29, 30, 31, 32, 33, 34, 35], "kicked_atoms": [138], "direction_of_the_kick": [0.284, 0.313, 0.906], "moves_of_over_0.2_Å_by_the_end_of_the_trial_at_9.531_eV": {"O 108": [0.04, 0.06, 0.43], "O 120": [0.05, -0.04, 0.26], "Ti 132": [0.03, -0.12, 0.25], "O 138": [1.25, 1.06, 2.72]}}, "run_times": ["r²SCAN relaxation in VASP (144 atoms): 3,205 s on 32 vCPUs (AMD EPYC).", "single point in VASP (r²SCAN), 8 runs (143 to 144 atoms): 202 to 1,961 s each on 32 vCPUs (AMD EPYC, Intel Xeon).", "single points of a free atom or molecule in VASP, in several spin states (r²SCAN) (1 atoms): 37 s on 16 vCPUs (AMD EPYC).", "a leg of a r²SCAN trajectory in VASP, 13 runs (144 atoms): 1,782 to 13,151 s each on 32 vCPUs (AMD EPYC, Intel Xeon).", "single points in VASP (r²SCAN, r²SCAN+rVV10, PBEsol, RPBE), 2 runs (143 to 144 atoms): 353 to 1,201 s each on 32 vCPUs (AMD EPYC).", "single points of a free atom or molecule in VASP, in several spin states (r²SCAN, r²SCAN+rVV10, PBEsol, RPBE) (1 atoms): 45 s on 16 vCPUs (AMD EPYC).", "r²SCAN single point in VASP, with Bader's charges by critic2 (144 atoms): 219 s on 32 vCPUs (Intel Xeon).", "single points in VASP (r²SCAN, HSE06), 2 runs (143 to 144 atoms): 1,520 to 17,457 s each on 32 vCPUs (AMD EPYC).", "single points of a free atom or molecule in VASP, in several spin states (r²SCAN, HSE06) (1 atoms): 55 s on 16 vCPUs (AMD EPYC)."]}